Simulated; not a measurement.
{"formula": "La2MgMoO6", "space_group": "P-1", "property": "band gap and magnetic moments under pressure", "method": {"name": "r²SCAN+U (U = 2.7 eV on Mo), from cells of slightly less and more volume with the shape and atoms relaxed, at 0 K", "program": "dft", "known_error": "In our tests of r²SCAN on nine mostly stiff crystals without moments, the gap's dE/d ln V was on average 1.0 eV from the measured one and its dE/dP 7 meV per GPa, though a soft crystal's error per GPa can be many times that, and those tests say nothing of a magnet's slopes."}, "notes": ["The remaining notes are on the crystal's structure and ground state.", "The gap in r²SCAN+U may be too narrow, but a U on Mo or W can also open a gap in a crystal that is really a metal.", "r²SCAN+U can choose the wrong magnetic order, or give one to a crystal that really has none.", "With a U, an order of the d orbitals can distort a crystal far more than it really does."], "caution": "Some of these results are doubtful; see the notes after them.", "structure": {"cell": {"a": 5.598, "b": 5.604, "c": 5.607, "alpha": 119.79, "beta": 118.8, "gamma": 90.17}, "sites": [["La", "2i", 0.2357, 0.7377, 0.4898], ["Mg", "1a", 0, 0, 0], ["Mo", "1e", 0.5, 0.5, 0], ["O", "2i", 0.1912, 0.3008, 0.9862], ["O", "2i", 0.1987, 0.3063, 0.4966], ["O", "2i", 0.3488, 0.8392, 0.0887]], "relaxed_in": "r²SCAN+U (U = 2.7 eV on Mo)", "starting_structure": "a calculated one from the Materials Project"}, "values": {"gap_slope_with_pressure_meV_per_GPa": -2.1, "gap_slope_with_log_volume_eV": 0.32, "least_direct_gap_slope_with_log_volume_eV": 0.17, "log_moment_slope_with_log_volume": 0.23, "hydrostatic_bulk_modulus_GPa": 149}, "ground_state": {"method": "r²SCAN+U", "program": "dft", "energy_above_hull_meV_per_atom": 0, "band_gap_eV": 1.56, "magnetic_order": "antiferromagnetic"}, "notes_on_the_results": {"notes": ["With 2% less and more volume (steps of 0.02 in ln V), and the shape and atoms relaxed, in the same magnetic order, the pressure changes by +3.13 and −2.84 GPa, which is a bulk modulus of 149 GPa. Each 1% of volume changes a by 0.36%, b by 0.35% and c by 0.40%, and the angles too.", "The r²SCAN+U gap changes by −5 meV when squeezed and by +7 meV when stretched, so dE/d ln V is 0.32 eV and dE/dP is −2.1 meV per GPa.", "The least direct gap changes by −2 meV when squeezed and by +5 meV when stretched, so its dE/d ln V is 0.17 eV and its dE/dP is −1.2 meV per GPa. The two sides differ, so that slope is rough.", "The integral of the spin density's size, which is 0.21 μB per atom, changes by −0.48% when squeezed and by +0.45% when stretched, so d ln m/d ln V is 0.23.", "A slope of under 1 eV in the volume is within the method's error, so even its sign is unsure.", "The remaining notes are on the crystal's structure and ground state.", "The crystal's relaxation began in space group R-3 with 10 atoms in the primitive cell, and didn't keep that symmetry.", "Learned potentials relaxed some other structures of this formula and put them higher, and DFT didn't calculate them, so one may still be lower."]}, "run_times": {"this_property": ["r²SCAN+U relaxation in a fixed cell, 9 runs (20 atoms, 150 k-points, spin-polarised): from 29 s (3 steps) to 3.5 min (6 steps) on 16 vCPUs, summing to 11 min.", "r²SCAN+U single point with band energies, 3 runs (20 atoms, 150 k-points, spin-polarised): from 18 s to 25 s (both of those: bands at 63 k-points) on 16 vCPUs (AMD EPYC), summing to 66 s.", "Together these used 3.2 vCPU-hours."]}}